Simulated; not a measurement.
{"film": "amorphous In–Ga–Zn oxide (In:Ga:Zn = 1:4:1)", "defect": "an oxygen vacancy", "series": "Oxygen vacancies in amorphous In–Ga–Zn oxide (In:Ga:Zn = 1:4:1), from site to site", "method": "Plane-wave PAW DFT in our DFT code, at the one k-point (¼, ¼, ¼) and at the film's own fixed lattice. r²SCAN found the structures, with the middle of a smooth cutoff at 330 eV in the searches and then at 540 eV. HSE06, DD-PBE0 and HISS are single points at those structures, at 510 eV. DD-PBE0 has 1/ε∞ = 0.294 of exact exchange, by the film's calculated ε∞, and HISS is a double range-separated hybrid. An even number of electrons was relaxed without spin, and then tested for a lower magnetic state in r²SCAN, but in the hybrids only at saddles with a narrow gap. \"HSE06, relaxed\" is no single point, but has each structure converged again in HSE06. At each charge DFT relaxed starting structures about the site, and for a full shell that stayed there a learned potential proposed more. The lowest form at the site was taken, which needn't be the lowest in the cell. Where hops were searched, it then settled, step by step, into any lower minimum that it reaches with its electrons kept, either over less than 0.2 eV or, if that minimum is no hop away, by a way no higher than its lowest hop. Values are for the settled form unless they say otherwise. A vacancy lies at that O site of the perfect film which is left over when all O are matched to those by the least movement, so it can move while trapped electrons stay on some of the same metals. An ionised one often settles at another site, and its main level then includes that move. Annealing, which wasn't done, would let an ionised one find lower sites and the glass close up further about it, and so raise its levels. A formation energy has the Fermi level at the conduction edge, counts O from ½O₂ and H from ½H₂ at rest, and has Kumagai and Oba's correction for a charge's images. A level (q/q′) is the Fermi level at which those charges tie. Levels are counted from the same method's conduction edge in the perfect cell, with its atoms at rest, so a negative one is in the gap and a positive one in the band. That edge is at Γ, from a 2×2×2 mesh. Electrons that spread over more than a quarter of the atoms are the band's, and give no value. Atoms' shares and charges, lengths and harmonic wavenumbers are r²SCAN's. A free energy adds the ideal gas and three modes for each atom that comes or goes, and no other change in the film's vibrations or edges. To see whether the glass itself had relaxed, each full shell's form was undone, with any missing O put back in the best of up to 25 holes. A form one hop away wasn't, and may include such a gain. It's the end of one of the lowest few hops, and others may end lower. In, Ga and Zn count as bonded to O within 2.65, 2.35 and 2.5 Å, and to H within 2.45, 2.2 and 2.25. A bond to O is broken or made if it passes that by 0.15 Å on both sides. Coordinates are in Å from the O, the vacant site, the H or the middle of two H.", "film's_making": "The film is modelled by 8 cubic, periodic and stoichiometric cells of 174 atoms, with no surface and no hydrogen of their own. A learned potential cooled each from a melt, at 10 K/ps from 1,900 to 700 K, at no pressure. r²SCAN relaxed the cells to zero pressure, though a cube keeps a shear stress of about 1 GPa, and aged them: it put a vacancy (neutral, and +2) or a proton at each O, or a hydride beside each metal atom, relaxed, undid that and relaxed again, and kept any form that was over 0.04 eV lower with no O–O or metal–metal bond. A wider search can still find lower ones. A sputtered or ALD film isn't made so, and its structure may differ.", "known_errors": "At 34 sites r²SCAN's search was repeated with twice the effort and another seed. Of their 60 forms, 49 kept their energy within 0.05 eV. Seven came out lower, by up to 0.4 eV (about 30% of r²SCAN's gap), and four higher, by up to 0.75. Forms in five compositions were relaxed again in cells eight times as large, in r²SCAN at the lower cutoff and with no new search. Some bare vacancies then gave their electrons to the band, and fell by 0.4 to 1.5 eV (30% of r²SCAN's gap or more), so the small cell can hold forms that a film wouldn't. They were all three neutral ones whose filled level lay within 0.3 eV of the conduction edge, three of 13 from there to 0.7, and seven of nine at +1 within 0.6, but none of 13 deeper forms. With electrons kept at the defect, 39 levels moved by 0.05 eV (root mean square; 4% of that gap), and 81 formation energies by 0.06, but 20 others, in which more than five atoms move over 0.5 Å, by 0.18 (15%). At the same structures, 16 r²SCAN levels differed in VASP by 0.04 eV, and 40 formation energies by 0.07 (root mean squares; 3 and 5% of the gap). From each method's conduction edge, 29 levels lay on average 0.57 eV higher in r²SCAN than in the RPA with G₀W₀'s edge, and 0.40 higher in HSE06 (19 and 14% of G₀W₀'s gap). DD-PBE0's and HISS's differed from the RPA's by 2 and 5% of it (root mean squares), though their gaps are 17% wider. Where the ionised vacancy barely stays at its site, how far it settles depends on the search. ", "lab_check": "We found no measured thermodynamic level or formation energy of this defect in an amorphous film, so those and their trends with composition are unchecked. In crystalline ZnO, each method makes the vacancy deep, with no stable +1 charge, as is observed. Its filled level's depth there was 32% (1.0 eV) less than its absorption peak's energy in HSE06, which misses our bar of 0.8 eV, and 9 to 11% less in DD-PBE0 and HISS. With no bar set, 53 neutral vacancies' filled levels in amorphous InGaZnO₄ were compared with the mean optical depths of states in two sorts of transistor, which were put down to vacancies only by comparison with DFT. On average HSE06's were 17 and 31% too shallow, DD-PBE0's 36 and 13% too deep, and HISS's within 15%. HSE06's gap of amorphous InGaZnO₄ is 21% under measured ones, and DD-PBE0's and HISS's are 8 to 9% over.", "cell": {"atoms": "In12 Ga48 Zn12 O102", "side_Å": 12.95, "film's_density_g/cm³": 5.53}, "site": "cell 3, site 107 (Ga3), an O that was chosen at random, apart from its cell's others", "that_O_in_the_perfect_film": {"its_metals_(and_how_many_O_each_has)": "Ga at 1.86 Å (4 O), Ga at 1.88 Å (4 O), Ga at 1.92 Å (4 O)", "Bader_charge_e": -1.33, "electron's_potential_energy_over_the_mean_at_O_eV": -0.31, "atoms_within_3.5_Å_xyz": "O 0.00 0.00 0.00; Ga -1.84 -0.17 -0.25; Ga 0.59 -0.06 1.79; Ga 1.14 0.14 -1.54; O 2.52 -0.61 -0.53; O 0.81 1.85 -2.03; O -2.30 -1.36 1.04; O -2.47 1.51 0.26; O 0.31 -1.81 2.35; O -0.54 1.07 2.74; O -2.39 -0.60 -1.92; O 0.69 -0.92 -2.97; O 2.28 0.23 2.34; O 1.00 -3.12 -1.05; O 0.33 3.44 0.38"}, "cell's_gap_eV": {"r²SCAN": 1.98, "HSE06": 3.14, "DD-PBE0": 4.28, "HISS": 4.07, "HSE06, relaxed": 3.17}, "calculated_static_permittivity_in_the_correction": 11.9, "charges": [{"charge": "+2", "starting_structures": "29, of which 3 went to another place or bonding", "film's_change": {"furthest_move": "O by 1.55 Å", "move_over_0.5_Å": "7 O, 1 In and 1 Ga", "bonds_broken": "1 In–O, 2 Ga–O and 1 Zn–O", "bonds_made": "1 In–O and 3 Ga–O"}, "atoms_within_3.5_Å_xyz": "O -0.77 -1.12 0.89; Ga -1.61 -0.31 -0.55; O -0.33 -0.35 -1.94; Ga 0.44 -0.38 2.21; Ga 1.38 0.29 -1.84; O 2.26 -0.53 -0.41; O -2.56 1.05 0.45; O 1.10 2.08 -1.91; O -0.54 1.04 2.86; O 2.16 0.11 2.43; Ga 2.34 -2.40 -0.28; O 0.25 3.34 0.46; O 0.91 -3.05 -1.17; O -2.83 -1.09 -1.65", "formation_energy_eV": {"r²SCAN": 4.84, "HSE06": 5.12, "DD-PBE0": 6.18, "HISS": 6.35, "HSE06, relaxed": 5.15}, "of_which_the_images'_correction_in_r²SCAN_eV": 0.46, "a_lower_form_one_hop_away": {"hop": "the vacancy moves", "barrier_in_r²SCAN_eV": 0.93, "formation_energy_eV": {"r²SCAN": 4.31, "HSE06": 4.59, "DD-PBE0": 5.6, "HISS": 5.68, "HSE06, relaxed": 4.63}}}, {"charge": "+1", "starting_structures": "4, of which 2 gave electrons to the conduction band", "trapped_electrons": {"of_the_highest_filled_level": "Ga with 3 O has 25% (and gains 0.43 e), Ga with 3 O has 19% (and gains 0.30 e)", "closest_of_those_metals": "Ga–Ga at 3.21 Å, against 3.17 in the perfect film"}, "film's_change": {"furthest_move": "Ga by 0.52 Å", "move_over_0.5_Å": "1 Ga"}, "trapped_electrons'_Kohn–Sham_level_eV": {"r²SCAN": -1.24, "HSE06": -1.86, "DD-PBE0": -2.87, "HISS": -2.46, "HSE06, relaxed": -1.85}, "formation_energy_eV": {"r²SCAN": 5.38, "HSE06": 5.55, "DD-PBE0": 6.12, "HISS": 6.41, "HSE06, relaxed": 5.57}, "of_which_the_images'_correction_in_r²SCAN_eV": 0.12}, {"charge": "0", "starting_structures": "28, of which 2 gave electrons to the conduction band", "trapped_electrons": {"of_the_highest_filled_level": "Ga with 3 O has 22% (and gains 0.67 e), Ga with 3 O has 20% (and gains 0.56 e)", "closest_of_those_metals": "Ga–Ga at 2.60 Å, against 3.17 in the perfect film"}, "film's_change": {"furthest_move": "Ga by 0.51 Å", "move_over_0.5_Å": "1 Ga", "bonds_broken": "1 In–O"}, "atoms_within_3.5_Å_xyz": "Ga -1.41 -0.13 -0.14; Ga 0.49 -0.05 1.64; Ga 1.51 0.21 -1.89; O 2.43 -0.57 -0.50; O -2.26 1.57 0.21; O 0.74 1.82 -2.02; O -2.29 -1.34 0.99; O -2.18 -0.57 -1.81; O 0.27 -1.80 2.33; O -0.55 1.08 2.78; O 2.19 0.18 2.31; O 0.81 -1.02 -3.04; O 0.99 -3.13 -1.05; Ga 2.47 -2.42 -0.30; O 0.34 3.46 0.36", "trapped_electrons'_Kohn–Sham_level_eV": {"r²SCAN": -1.39, "HSE06": -2.09, "DD-PBE0": -3.12, "HISS": -2.71, "HSE06, relaxed": -2.11}, "formation_energy_eV": {"r²SCAN": 4.5, "HSE06": 4.34, "DD-PBE0": 4.44, "HISS": 4.8, "HSE06, relaxed": 4.34}}], "level_(+2/0)_from_the_conduction_edge_eV": {"r²SCAN": -0.17, "HSE06": -0.39, "DD-PBE0": -0.87, "HISS": -0.77, "HSE06, relaxed": -0.41}, "that_level_with_the_lower_forms_one_hop_away_eV": {"r²SCAN": 0.1, "HSE06": -0.13, "DD-PBE0": -0.58, "HISS": -0.44, "HSE06, relaxed": -0.15}, "stable_charge_at_the_conduction_edge,_before_any_hop": {"r²SCAN": "0", "HSE06": "0", "DD-PBE0": "0", "HISS": "0", "HSE06, relaxed": "0"}, "those_methods_agree_on_it": true, "levels_with_every_charge_at_the_chosen_site_eV": {"(+2/+1)": {"r²SCAN": 0.54, "HSE06": 0.43, "DD-PBE0": -0.06, "HISS": 0.06, "HSE06, relaxed": 0.42}, "(+1/0)": {"r²SCAN": -0.87, "HSE06": -1.21, "DD-PBE0": -1.69, "HISS": -1.61, "HSE06, relaxed": -1.23}}, "correlation_energy_U_there,_the_second_electron's_level_less_the_first's_eV": {"r²SCAN": -1.41, "HSE06": -1.64, "DD-PBE0": -1.63, "HISS": -1.67, "HSE06, relaxed": -1.65}, "repeats": [{"method": "Exact exchange with RPA correlation in our DFT code, on r²SCAN's orbitals, with a screening cutoff of 200 eV and at the same k-point and structures. The program warns of so coarse a mesh, but in one InGaZnO₄ cell a 2×2×2 one moved a level and two barriers by under 0.01 eV (about 1% of a barrier). The gap and the edge are G₀W₀'s, on r²SCAN, with a 2×2×2 mesh and a screening cutoff of 100 eV, and the images' correction is r²SCAN's.", "cell's_gap_eV": 3.78, "level_(+2/0)_from_the_conduction_edge_eV": -0.8}], "notes": ["In r²SCAN, the other charge is the stable one after that hop."], "note_on_the_runs": "A run of rough relaxations has up to four, with the time of all and the steps of the longest.", "run_times": ["rough r²SCAN relaxations of a search, in our DFT code, 36 runs (173 to 174 atoms): 87 to 2,586 s each on 4 vCPUs (AMD EPYC, Intel Xeon).", "relaxations with a learned potential, and not DFT, 2 runs (173 atoms): 6 to 7 s each on one shared H100.", "r²SCAN relaxation and single point, in our DFT code, 5 runs (173 to 174 atoms): 247 to 873 s each on 8 vCPUs (AMD EPYC, Intel Xeon).", "single points in HSE06, DD-PBE0, HISS, with the search for lower states, in our DFT code, 2 runs (173 to 174 atoms): 711 to 748 s each on 16 vCPUs (AMD EPYC).", "HSE06 relaxation and single point, in our DFT code, 2 runs (173 to 174 atoms): 406 to 477 s each on 16 vCPUs (AMD EPYC).", "single points in HSE06, DD-PBE0, HISS, with the search for lower states, in our DFT code, 2 runs (173 atoms): 52 to 156 s each on one H100.", "HSE06 relaxation and single point, in our DFT code, 2 runs (173 atoms): 24 to 73 s each on one H100.", "the molecule O₂ in each method, in our DFT code (2 atoms): 68 s on one H200.", "r²SCAN force constants by finite differences, in our DFT code (174 atoms): 216 s on 8 vCPUs (AMD EPYC).", "single point with r²SCAN, then GW, in our DFT code (174 atoms): 45 s on one H100.", "single point with r²SCAN, then the RPA, in our DFT code, 2 runs (173 atoms): 96 to 97 s each on one H100.", "single points in r²SCAN, HSE06, DD-PBE0, HISS, with the search for lower states, in our DFT code (174 atoms): 3,505 s on 32 vCPUs (Intel Xeon).", "single points in HSE06, with the search for lower states, in our DFT code (174 atoms): 40 s on one H100."]}